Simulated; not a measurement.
{"formula": "AgAlTe2", "space_group": "I-42d", "property": "an insulator's quasiparticle gap, with spin–orbit coupling", "method": {"name": "G₀W₀ with spin–orbit coupling, starting from the crystal as relaxed in r²SCAN+rVV10", "program": "dft", "run_in": "G₀W₀ with spin–orbit coupling", "as_run": ["G₀W₀ from r²SCAN, by the DFT code, on the structure that r²SCAN+rVV10 relaxed in the DFT code, with the screening's full dependence on frequency and without phonons. Each band edge is then moved as spin–orbit coupling moves it in r²SCAN."], "by_quantity": ["band gap, least direct gap: G₀W₀ from r²SCAN, plus r²SCAN's shift by spin–orbit coupling"], "in_general": "One step of many-body perturbation theory corrects the band edges, usually r²SCAN's. With elements beyond Ni, each then moves as spin–orbit coupling moves it in r²SCAN. Excitons and phonons are left out. On 23 heavy-atom crystals it missed measured gaps by 0.2 eV on average and 0.9 at worst, mostly too wide. Beyond those, CsF's was 0.8 too narrow. Copper's filled d levels make gaps about 1 eV too narrow, probably partly because our basis is incomplete. The DFT code calculates the quasiparticle levels, and r²SCAN's with and without the coupling. Our own scripts extrapolate the first in plane waves and k-points, interpolate them onto the crystal's denser bands, and add the coupling's effect.", "caveats": ["No parameter was fitted to measurement, but r²SCAN is G₀W₀'s usual start here because it came nearest to measured gaps in tests, which may have included this crystal."]}, "notes": ["G₀W₀ from r²SCAN, by the DFT code, on the structure that r²SCAN+rVV10 relaxed in the DFT code, with the screening's full dependence on frequency and without phonons. Each band edge is then moved as spin–orbit coupling moves it in r²SCAN."], "values": {"band_gap_by_G₀W₀_plus_r²SCAN's_shift_by_spin–orbit_coupling_in_eV": 2.16, "least_direct_gap_by_G₀W₀_plus_r²SCAN's_shift_by_spin–orbit_coupling_in_eV": 2.16, "excess_of_the_least_direct_gap_over_the_band_gap_by_G₀W₀_plus_r²SCAN's_shift_by_spin–orbit_coupling_in_eV": 0}, "structure": {"cell": {"a": 6.344, "c": 12.019}, "sites": [["Ag", "4a", 0, 0, 0], ["Al", "4b", 0, 0, 0.5], ["Te", "8d", 0.2706, 0.25, 0.125]], "relaxed_in": "r²SCAN+rVV10", "starting_structure": "a measured one from the Crystallography Open Database"}, "notes_on_the_results": {"notes": ["Band gap in G₀W₀, with spin–orbit coupling: 2.16 eV, direct, at Γ. Without the coupling the band gap is 2.31 eV. The steps and the error that follow are of that gap.", "In r²SCAN without rVV10, G₀W₀'s two edge states lie 1.74 eV apart. With bare exact exchange in place of r²SCAN's exchange and correlation they would lie 7.6 eV apart, so screening takes back 5.3 eV. The quasiparticles' weights Z are 0.78 at the top and 0.80 at the bottom.", "Convergence: 32 k-points, with the screening and the empty bands cut off at 100 eV, give an unconverged 2.24 eV. Extrapolating the mesh, from 16 and 32 points, changes that by 0.00 eV. Extrapolating the basis, by runs with harder PAW files and cutoffs of up to 260 eV on a coarser mesh, and by a remainder that is fitted to higher cutoffs in small cells, changes it by +0.07 eV. The numerical error is about ±0.06 eV, mostly from the basis."], "on_the_method": {"caveats": ["The numerical error is about ±0.06 eV, mostly from the basis."], "uncertainty_of_the_calculation": {"band gap": "0.06 eV"}}}, "run_times": {"this_calculation": ["G₀W₀@r²SCAN quasiparticle energies with their ground state, 5 runs (8 atoms): from 10 s (4 k-points, 603 bands, 100 eV screening cutoff) to 60 s (32 k-points, 603 bands, 100 eV screening cutoff) on 4 vCPUs (AMD EPYC), summing to 2.5 min.", "G₀W₀@r²SCAN quasiparticle energies with their ground state (8 atoms, 4 k-points, 2,365 bands, 260 eV screening cutoff): 65 s on 16 vCPUs (Intel Xeon).", "r²SCAN+rVV10 single point with band energies, 2 runs (8 atoms, 36 k-points): 5 s (bands at 1 k-point) and 6 s (bands at 5 k-points) on 4 vCPUs (AMD EPYC).", "r²SCAN single point, 2 runs (8 atoms): 4 s (36 k-points) and 7 s (147 k-points) on 4 vCPUs (AMD EPYC).", "r²SCAN single point with band energies, 3 runs (8 atoms, 36 k-points): from 4 s (bands at 1 k-point) to 15 s (bands at 49 k-points) on 4 vCPUs (AMD EPYC), summing to 25 s.", "r²SCAN+SOC single point with band energies (8 atoms, 36 k-points, with a search for the band edges over many further k-points): 34 s on 16 vCPUs (Intel Xeon).", "Together these used 40 vCPU-minutes."]}}